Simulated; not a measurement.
{"formula": "Ba2Pd6BiAs", "space_group": "R-3m", "property": "Bader charges", "method": {"name": "r²SCAN, with Bader's analysis of the density", "program": "our DFT code", "known_error": "In our tests on over 100 crystals, our DFT code's and VASP's mean charges of an element differed by 0.01 e in the median, and by about 0.3 e at most, in perchlorates, where our DFT code's match a calculation with all the electrons."}, "notes": ["A Bader charge is not an oxidation state: in a salt it's usually smaller, and in an alloy it also counts how the atoms share the space.", "Our own script averages the atoms' charges, and gives any maximum of the density on a bond between two like atoms of a non-metal or metalloid to those atoms.", "Electrons between the atoms, as in an electride, count as an atom's unless the density has a maximum there.", "The values leave out spin–orbit coupling."], "values": {"mean_charges_e": {"Ba": 1.36, "Pd": -0.44, "Bi": 0.0, "As": -0.07}, "mean_basin_volumes_Å3": {"Ba": 28.3, "Pd": 22.5, "Bi": 27.3, "As": 17.9}}, "structure": {"cell": {"a": 6.729, "c": 18.097}, "sites": [["Ba", "6c", 0, 0, 0.2787], ["Pd", "18h", 0.1404, 0.8596, 0.1179], ["Bi", "3a", 0, 0, 0], ["As", "3b", 0, 0, 0.5]], "relaxed_in": "r²SCAN", "starting_structure": "a calculated one from the Alexandria database"}, "ground_state": {"method": "r²SCAN", "program": "our DFT code", "energy_above_hull_meV_per_atom": 62, "magnetic_order": "none"}, "run_times": {"this_property": ["Our DFT code, r²SCAN single point with Bader charges (10 atoms, 432 k-points): 47 s on 4 vCPUs (AMD EPYC)."]}}